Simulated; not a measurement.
{"formula": "NaTiVF6", "space_group": "C2/c", "property": "magnetic ordering temperature, exchange couplings and magnons", "method": {"name": "r²SCAN+U (U = 1.4 eV on Ti and 1 eV on V) fit to collinear orders' energies, with a classical Monte Carlo", "program": "The DFT code and UppASD 6.0.2", "known_error": "On oxides and fluorides with a U it was mostly too low, and came within a quarter of the measured ordering temperature for 7 of 9 in our first test but only 1 of 11 in a second, where it gave 0.1 to 2 times the measured one, and it was far too high for a ferromagnetic iodide."}, "notes": ["These values belong to the calculated collinear order, which may well not be the real one, and another order would have others.", "The couplings are from the energies of collinear orders, with the relaxed crystal held. 13 runs were made, in cells of up to 36 atoms. The k-meshes have 24 to 48 points.", "In a ferrimagnet the Curie–Weiss temperature describes only the susceptibility far above the transition, and says little about the transition itself.", "The Curie–Weiss temperature is much rougher than an ordering temperature, and can have the wrong sign where couplings compete.", "A coupling's neighbours are the number of such pairs that an atom of its first site has, on average.", "With a U the couplings and magnons may still be too strong. Classical spins order too low, which can hide that in the temperature.", "The remaining notes are on the crystal's structure and ground state.", "The crystal's structure is within 0.1 Å of space group P-31c.", "In our tests on five chlorides and bromides, the gap in r²SCAN with a U was up to 1.5 eV too narrow. We have tested no fluoride, whose gap may be several eV too narrow.", "r²SCAN+U can choose the wrong magnetic order, or give one to a crystal that really has none.", "With a U, an order of the d orbitals can distort a crystal far more than it really does."], "caution": "The crystal's structure or ground state is in some doubt; see the notes after the results.", "structure": {"cell": {"a": 5.394, "b": 9.384, "c": 9.399, "beta": 90.25}, "sites": [["Na", "4a", 0, 0, 0], ["Ti", "4e", 0, 0.3339, 0.25], ["V", "4e", 0, 0.6691, 0.25], ["F", "8f", 0.1435, 0.4937, 0.3602], ["F", "8f", 0.1642, 0.181, 0.3601], ["F", "8f", 0.1846, 0.1732, 0.8632]], "relaxed_in": "r²SCAN+U (U = 1.4 eV on Ti and 1 eV on V)", "starting_structure": "a calculated one from the Alexandria database"}, "values": {"curie_temperature_K": 7.5, "mean_field_temperature_K": 18, "curie_weiss_temperature_K": -11, "model_keeps_the_order": true, "magnon_bandwidth_meV": 9.2, "spin_wave_stiffness_meV_Å2": 8.1, "exchange_stiffness_pJ_per_m": 0.06, "mean_spins_with_what_they_induce_μB": {"Ti": 1.0, "V": 3.0}, "chief_couplings": [{"pair": "Ti–V", "distance_Å": 3.11, "neighbours": 2, "spins": "opposed", "J_meV": -1.08}, {"pair": "Ti–V", "distance_Å": 3.14, "neighbours": 1, "spins": "opposed", "J_meV": -2.39}, {"pair": "Ti–V", "distance_Å": 4.7, "neighbours": 2, "spins": "opposed", "J_meV": -0.03}]}, "ground_state": {"method": "r²SCAN+U", "program": "dft", "energy_above_hull_meV_per_atom": 38, "magnetic_order": "ferrimagnetic", "kind_of_order_is_decided_in_this_method": false}, "notes_on_the_results": {"notes": ["They are fitted to E = −Σ J e·e over pairs of unit vectors, so a positive J favours parallel spins. There are 7 couplings, out to 5.4 Å, which take in those of longer bonds. Of the couplings, 4 are too small to tell from none, and taken as none. The fit misses the energies by 0.02 meV per spin, where those energies span 4.6 meV per spin.", "All of one atom's couplings add up to: Ti +4.61, V +4.61 meV. In such a sum each counts as positive where it favours this order. In the model, parallel spins lie 4.6 meV per spin above this order, with the structure held.", "In the model this order is stable against every small turn, so no spiral, canting or other order lies lower.", "The magnons are from linear spin-wave theory without anisotropy. Their stiffness is the geometric mean of three principal values that run from 1.4 to 25 meV Å².", "With the same couplings, quantum spins that all had one S would have mean-field and Curie–Weiss temperatures (S + 1)/S times as large as these classical ones. But the model's moments differ in size, and if the real spins do too, no such factor holds.", "The remaining notes are on the crystal's structure and ground state.", "The crystal's relaxation began in space group P-31c with 18 atoms in the primitive cell, and didn't keep that symmetry.", "The magnetic order is undecided, since the lowest states are too close to rank with confidence."]}, "run_times": {"this_property": ["r²SCAN+U single point, 4 runs (18 atoms, 48 k-points, spin-polarised): 20 to 38 s each on 4 vCPUs (Intel Xeon), summing to 1.9 min.", "r²SCAN+U single point, 9 runs (36 atoms, 24 k-points, spin-polarised): 9 to 49 s each on 16 vCPUs, summing to 4.1 min.", "UppASD, classical Heisenberg Monte Carlo temperature scan with the model's ground state and spin waves (4 spins and 10 couplings per cell, supercells of some thousands of spins): 36 s on 16 vCPUs (AMD EPYC).", "Together these used 83 vCPU-minutes."]}}